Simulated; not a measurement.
{"formula": "MoS2", "space_group": "R3m", "property": "a dopant's or impurity's charge states, levels and formation energy", "of": {"defect": "interstitial F"}, "series": ["Guests between the atoms in MoS2 (R3m)", "F between the atoms in different crystals"], "results": {"r²SCAN+rVV10": {"method": {"name": "r²SCAN+rVV10 supercell at one k-point, searched from several starting structures in PBEsol, corrected for its size, and set against HSE06's band edges, with the energies of the states that are stable or nearly so from a larger supercell of 96 atoms at four k-points", "program": "VASP 6.6.1 for the supercells and the alignment of the band edges, and our DFT code for the host's permittivities, gap in HSE06 and competing phases, with our own scripts for the search, the relaxations and the size correction", "known_error": "As it's run here, against 10 measured levels of interstitials (all in Si or Ge), this method was 0.08 eV off on average, or 7% of the gap (18% at worst), where guessing mid-gap is 27% off. Any that it didn't find in the gap (2) count as at its edge. That passed our mark. The tests of the method as it's run here weren't blind: the calculation, and our rules for which values count, were refined after results on those cases had been seen, though nothing was fitted to them. Formation energies were checked only for 8 interstitial 3d metals in Si, and were 0.43 eV (16%) from measured ones on average, and mostly too low.", "formation_energies": "They are VASP's, all raised by 0.06 eV, which is our DFT code's difference from it on single points at a charge of −1, each with its own elements. That is because VASP's PAW files here are lighter."}, "values": {"host_band_gap_in_HSE06_eV": 1.43, "stable_charges": [1, -1], "transition_levels": [{"charges": "+1/-1", "above_valence_band_eV": 0.28, "below_conduction_band_eV": 1.14}], "formation_energy_with_fermi_level_at_valence_band_top_eV": {"+1": 2.21, "-1": 2.77}, "formation_energy_with_fermi_level_in_mid_gap_eV": 2.06, "growth_for_these_energies": {"favours_the_defect": "most", "chemical_potentials_from_elements_at_0_K_eV": {"F": -2.67}, "in_equilibrium_with": ["elemental S", "solid MoF₆ from the Materials Project"]}}, "bader_charges": {"method": "Bader's partition of r²SCAN+rVV10's density in our DFT code, on VASP's structures and spins, in units of e. They are usually much smaller than formal charges.", "by_the_cell's_charge": {"+1": {"guest": -0.67, "nearest_neighbours": [{"element": "S", "count": 1, "mean_charge": 0.13, "in_the_perfect_crystal": -0.66}]}, "−1": {"guest": -0.69, "nearest_neighbours": [{"element": "S", "count": 6, "mean_charge": -0.57, "in_the_perfect_crystal": -0.66}]}}}, "second_code": {"method": "Our DFT code repeated the stable states in r²SCAN+rVV10 as single points on VASP's structures and spins, with its own PAW files and its own energies of the elements. It then searched each for a lower electronic state, with the spin free and the atoms held. The structures, the band edges, any change in a larger supercell and any hydrogen-like estimate are taken from the first calculation, so those aren't checked.", "levels_above_valence_band": {"(+1/−1)": {"VASP_eV": 0.28, "dft_eV": 0.31, "difference_as_percent_of_the_gap": 1.8}}, "formation_energy_from_the_elements_in_mid_gap": {"VASP_eV": -0.66, "dft_eV": -0.61, "difference_as_percent": 8.3}, "search_by_charge": {"+1": "It found no state more than 0.05 eV lower.", "−1": "It found no state more than 0.05 eV lower."}}}, "HSE06": {"method": {"name": "HSE06 supercell at one k-point, with the atoms relaxed from where r²SCAN+rVV10 left them after a search in PBEsol, and corrected for its size, with r²SCAN+rVV10's changes of energy in a larger supercell of 96 atoms at four k-points", "program": "Our DFT code, after the semilocal runs in VASP 6.6.1, with our own scripts for the search, the relaxations and the size correction", "known_error": "As it's run here, against 9 measured levels of interstitials (all in Si or Ge), this method was 0.13 eV off on average, or 12% of the gap (28% at worst), where guessing mid-gap is 26% off. Any that it didn't find in the gap (2) count as at its edge. That missed our pass mark, since it lacked over a fifth of the levels. It gave no value for 1 more. The tests of the method as it's run here weren't blind: the calculation, and our rules for which values count, were refined after results on those cases had been seen, though nothing was fitted to them."}, "values": {"host_band_gap_eV": 1.3, "stable_charges": [1, -1], "transition_levels": [{"charges": "+1/-1", "above_valence_band_eV": 0.36, "below_conduction_band_eV": 0.94}]}}, "DD-RSH-CAM": {"method": {"name": "DD-RSH-CAM supercell at one k-point, with the atoms relaxed from where r²SCAN+rVV10 left them after a search in PBEsol, and corrected for its size, with r²SCAN+rVV10's changes of energy in a larger supercell of 96 atoms at four k-points", "program": "Our DFT code, after the semilocal runs in VASP 6.6.1, with our own scripts for the search, the relaxations and the size correction", "known_error": "As it's run here, against 9 measured levels of interstitials (all in Si or Ge), this method was 0.23 eV off on average, or 20% of the gap (54% at worst), and mostly too high, where guessing mid-gap is 26% off. Any that it didn't find in the gap (2) count as at its edge. That missed our pass mark, since it lacked over a fifth of the levels. It gave no value for 1 more. The tests of the method as it's run here weren't blind: the calculation, and our rules for which values count, were refined after results on those cases had been seen, though nothing was fitted to them."}, "values": {"host_band_gap_eV": 1.32, "stable_charges": [1, -1], "transition_levels": [{"charges": "+1/-1", "above_valence_band_eV": 0.43, "below_conduction_band_eV": 0.89}]}}}, "agreement": "The functionals r²SCAN+rVV10, HSE06 and DD-RSH-CAM agree that this defect can turn positive (a donor level) or negative (an acceptor level), and that it is stable at a charge of +1 and −1. A level counts here however deep it is, and needn't dope the crystal. The one level that can be compared is (+1/−1): r²SCAN+rVV10, HSE06 and DD-RSH-CAM put it 20%, 28% and 33% of the way up their gaps, and differ by 13% of the gap. These results aren't independent: the hybrids start from r²SCAN+rVV10's structures and spins, or from each other's, and try no other charge, and r²SCAN+rVV10 takes HSE06's band edges.", "formation_energy_from_the_elements_in_mid_gap": {"about": "The guest comes from its element at 0 K, and any atom that it replaces returns to its own, so no compound limits their chemical potentials. The Fermi level is in the middle of HSE06's gap, and each method has its own lowest charge there. The elements have r²SCAN's structures and magnetic orders in each method, but for weak moments and moves worth under 0.05 eV, and any change that r²SCAN found in a larger supercell is added in each. Unless it's noted otherwise, the r²SCAN and rev-vdW-DF2 values are VASP's, shifted by our DFT code's difference from it on single points in r²SCAN. The HSE06 value comes from the same code and supercells as its levels, with no dispersion forces. The rev-vdW-DF2 value comes from single points in VASP on r²SCAN's structures and spins, at each charge within 0.5 eV of the lowest in r²SCAN. HSE06's and rev-vdW-DF2's formation energies haven't been checked against measurements.", "r²SCAN+rVV10": {"program": "VASP, shifted towards our DFT code", "charge": -1, "energy_eV": -0.61}, "HSE06": {"program": "our DFT code", "charge": -1, "energy_eV": -0.19, "by_charge_with_fermi_level_at_valence_band_top_eV": {"+1": -0.26, "−1": 0.46}}, "rev-vdW-DF2": {"program": "VASP, shifted towards our DFT code", "charge": -1, "energy_eV": -0.73}, "agreement": {"on_the_sign": "they agree", "spread_eV": 0.54, "spread_as_percent_of_the_mean_size": 106}}, "explaining_quantities": {"about": "These are for the first supercell, and the charges that came out stable, except those whose energy is only an estimate. Each functional relaxes from the last one's structure, and stops once it's predicted to gain under 8 meV more (16 in r²SCAN, after its first step), so distances may be a few hundredths of an Å off its own minimum, or still the last one's. One k-point can split bonds that should be equal, by as much as 6% for a soft centre in a narrow gap, and so a splitting of that size doesn't show a real distortion. A guest's move off its site may be false too. Orbitals are Kohn–Sham ones at the supercell's one k-point, which misses the band edges, and count from that functional's own valence-band top with no correction for the cell's charge, so they aren't transition levels. The nearest atoms needn't all be bonded.", "host_band_edges_on_r²SCAN+rVV10's_structure_with_the_mean_potentials_aligned": {"r²SCAN+rVV10": {"valence_band_top_eV": 0.0, "conduction_band_bottom_eV": 1.03}, "HSE06": {"valence_band_top_eV": -0.29, "conduction_band_bottom_eV": 1.14}}, "host_static_permittivity_in_r²SCAN_principal_values": [5.9, 14.9, 14.9], "r²SCAN+rVV10": {"moments_and_shares": "within VASP's atomic spheres", "by_charge": {"+1": {"no_atom_moved_in_this_functional": true, "nearest_atoms_Å": {"S": [1.61, 2.65, 2.65, 2.66]}, "largest_move_of_a_host_atom_Å": 0.37, "the_cell's_moment_μB": 0, "highest_filled_orbital": {"eV": -0.57, "percent_on_the_guest": 0}, "lowest_empty_orbital": {"eV": 0.88, "percent_on_the_guest": 10}}, "-1": {"no_atom_moved_in_this_functional": true, "nearest_atoms_Å": {"S": [2.36, 2.36, 2.37, 2.51, 2.52, 2.53]}, "largest_move_of_a_host_atom_Å": 0.09, "the_cell's_moment_μB": 0, "highest_filled_orbital": {"eV": -0.47, "percent_on_the_guest": 2}, "lowest_empty_orbital": {"eV": 1.18, "percent_on_the_guest": 0}}}}, "HSE06": {"moments_and_shares": "Hirshfeld's and Voronoi's, in our DFT code", "by_charge": {"+1": {"nearest_atoms_Å": {"S": [1.55, 2.71, 2.71, 2.72]}, "largest_move_of_a_host_atom_Å": 0.35, "the_cell's_moment_μB": 0, "highest_filled_orbital": {"eV": -0.63, "percent_on_the_guest": 0}, "lowest_empty_orbital": {"eV": 1.37, "percent_on_the_guest": 0}}, "-1": {"no_atom_moved_in_this_functional": true, "nearest_atoms_Å": {"S": [2.37, 2.37, 2.38, 2.53, 2.54, 2.54]}, "largest_move_of_a_host_atom_Å": 0.09, "the_cell's_moment_μB": 0, "highest_filled_orbital": {"eV": -0.55, "percent_on_the_guest": 2}, "lowest_empty_orbital": {"eV": 1.54, "percent_on_the_guest": 0}}}}, "DD-RSH-CAM": {"moments_and_shares": "Hirshfeld's and Voronoi's, in our DFT code", "by_charge": {"+1": {"nearest_atoms_Å": {"S": [1.53, 2.71, 2.72, 2.72]}, "largest_move_of_a_host_atom_Å": 0.35, "the_cell's_moment_μB": 0, "highest_filled_orbital": {"eV": -0.61, "percent_on_the_guest": 0}, "lowest_empty_orbital": {"eV": 1.39, "percent_on_the_guest": 0}}, "-1": {"no_atom_moved_in_this_functional": true, "nearest_atoms_Å": {"S": [2.37, 2.38, 2.38, 2.53, 2.54, 2.54]}, "largest_move_of_a_host_atom_Å": 0.09, "the_cell's_moment_μB": 0, "highest_filled_orbital": {"eV": -0.53, "percent_on_the_guest": 1}, "lowest_empty_orbital": {"eV": 1.55, "percent_on_the_guest": 0}}}}}, "structure": {"host": {"relaxed_in": "r²SCAN+rVV10", "relaxed_by": "our DFT code", "cell": {"a": 3.175, "c": 18.585}, "sites": [["Mo", "3a", 0, 0, 0], ["S", "3a", 0, 0, 0.2497], ["S", "3a", 0, 0, 0.417]], "starting_structure": "a measured one from the Crystallography Open Database"}, "defect_in_r²SCAN+rVV10": {"supercell_vectors_Å": [[6.351, -3.667, -6.195], [0.0, 7.333, -6.195], [6.351, 3.667, 6.195]], "the_16_nearest_atoms_from_the_guest_by_charge_Å": {"+1": [["S", 0.0, -0.01, -1.61], ["S", 1.59, 0.91, 1.91], ["S", -1.6, 0.9, 1.91], ["S", -0.01, -1.86, 1.91], ["S", 1.6, 2.73, -1.25], ["S", -1.61, 2.73, -1.25], ["S", 3.18, 0.0, -1.25], ["S", -3.19, 0.0, -1.25], ["S", 1.57, -2.78, -1.24], ["S", -1.58, -2.78, -1.24], ["Mo", 1.66, 0.95, -2.86], ["Mo", -1.67, 0.95, -2.86], ["Mo", 0.0, -1.94, -2.85], ["Mo", -0.01, 1.82, 3.44], ["Mo", 1.59, -0.94, 3.44], ["Mo", -1.6, -0.94, 3.45]], "-1": [["S", 0.01, -1.85, -1.46], ["S", -1.6, 0.92, -1.47], ["S", 1.61, 0.93, -1.47], ["S", 0.01, 1.81, 1.74], ["S", -1.58, -0.92, 1.74], ["S", 1.59, -0.92, 1.74], ["Mo", 0.01, -0.01, 3.31], ["Mo", -1.58, -0.92, -3.0], ["Mo", 0.01, 1.83, -3.0], ["Mo", 1.59, -0.92, -3.0], ["S", 0.01, 3.62, -1.4], ["S", -3.14, -1.82, -1.4], ["S", 3.15, -1.82, -1.4], ["S", -3.14, 1.81, 1.69], ["S", 0.01, -3.63, 1.68], ["S", 3.15, 1.81, 1.69]]}}}, "notes": {"on all the methods": ["Charges from +1 to −1 were calculated, in a supercell of 48 atoms whose images lie 9.6 Å apart. There, at one mean-value k-point, away from Γ, VASP relaxed 56 defect structures with PBEsol, and then, with r²SCAN+rVV10, the best at each charge that the defect held. A relaxation stops, often at its first step in the second functional, once it is predicted to gain under 4 meV more in the first or 8 meV in the second (16 after its first step), and that gain is counted. One that runs out of steps may have up to 50 meV left. The size correction (after Kumagai and Oba) uses a static permittivity of 5.9 to 14.9 by axis. That correction takes the crystal as uniform, and served for the search's comparisons of sites, structures and spins in PBEsol and r²SCAN+rVV10, and for relaxation energies. For the formation energies and levels it was then replaced, in each functional and supercell, by a like correction for a Gaussian charge in a stack of dielectric slabs, one for each layer, with 0.7 Å of vacuum between them and the same overall permittivities. That includes a dipole across the nearest gap between layers, whose size was matched to the far atoms' potentials. None of the tests against measurements used the slabs. Of the structures in PBEsol, 36 began from random places, at charges of +1, 0 and −1, and three of these came to no usable end. Where PBEsol left other forms near the best there, the lowest few were relaxed in r²SCAN+rVV10 too. Last, three in PBEsol began from the best structure of a nearby charge. That stage found no clearly lower state that is counted. Since the first supercell's size can decide between close structures, one more of them, at a charge of +1, was relaxed in r²SCAN+rVV10 in a larger one too. No clearly lower state came of that.", "Each layer's mean position in its plane was held, since in a supercell one defect can make whole layers slide, as it couldn't in a large crystal.", "Only its likeliest places and some random ones were calculated, so a lower one may have been missed.", "A guest that takes a host atom's site, and leaves that atom between the others, can count as this defect too, but the search often misses such forms. The values aren't compared with those of the two as separate defects, which may cost less.", "Only the nearest neighbours are listed, so longer bonds may be left out.", "Every value leaves out spin–orbit coupling, which in r²SCAN+rVV10 narrows the host's gap by 0.03 eV (3%).", "The host was relaxed with its symmetry kept. On a coarser k-mesh that both codes took, VASP's gap with the supercell's PAW files differs from our DFT code's in HSE06 by +0.014 eV (+1.0%), and in DD-RSH-CAM by +0.005 eV (+0.4%).", "DD-RSH-CAM's share of exact exchange comes from the electronic permittivity in r²SCAN, and wasn't made self-consistent. Fitted to the screening in the random-phase approximation on r²SCAN's bands, its inverse range is 1.39 Å⁻¹.", "The search can still miss a lower structure. In 91 settled defects of a random sample, twelve further random starting structures at each charge that they held lowered the least energy at some Fermi level by over 0.1 eV in 11, in r²SCAN's first supercell. The median of those falls was 0.4 eV (17% of the gap), and the largest 1.9 eV. Counting unstable charges too, 27 of 424 states fell by over 0.1 eV. This record's values include no such further random structures.", "To scale any error here, 0.1 eV is 7% of this crystal's gap in HSE06. The tests and other runs of ours that the methods' notes cite mostly used earlier builds of the programs."], "on r²SCAN+rVV10": ["Aligned by the mean electrostatic potential, HSE06's valence-band top lies 0.29 eV below r²SCAN+rVV10's, and its conduction-band bottom 0.11 eV above r²SCAN+rVV10's, whose gap is 1.03 eV with the supercell's settings. Unless it is said below, a deep level stays put while those edges move, so its depth changes by that edge's shift.", "With r²SCAN+rVV10, VASP also relaxed the states that are stable or nearly so in a larger supercell, of 96 atoms whose images lie 12.7 Å apart, and corrected them likewise. That changed their energies by −0.08 eV at +1, −0.08 eV at 0 and −0.01 eV at −1. In that cell they and the perfect crystal were last relaxed with four k-points in place of one, which by itself changed their energies by up to 0.01 eV. The results include those changes, while the structures are the first cell's. Any other charge takes the change of the nearest one that was repeated. Counting from the valence-band top, the first cell alone gave (+1/−1) at 0.25 eV.", "The level (+1/−1) takes more than one electron at once (negative U), and there the charge 0 lies 0.20 eV higher by a hydrogen-like estimate.", "At a charge of −1, it has 6 S at 2.36 to 2.53 Å. At a charge of +1, it has 1 S at 1.61 Å.", "From its element at 0 K, whatever else that would form, it costs 2.67 eV less.", "F₂ is taken as no richer than at 1000 K and 1 bar, and all else is at 0 K.", "The chemical potentials rest on energies at 0 K in r²SCAN+rVV10, by our DFT code, of the elements, the host and any competing phases, each relaxed within its symmetry and searched for lower magnetic states in small cells. Those phases were picked from lists of known and predicted crystals by earlier calculations and learned potentials' estimates, so one may have been missed. Unmeasured cells that seem to be only the host with a little of the guest weren't counted.", "The potentials depend on a compound that is made of molecules, and is counted as a solid at 0 K. If it's a gas in a real growth, the defect's cost could differ by an eV or more."], "on HSE06": ["Our DFT code then relaxed the perfect cell and three of the defect's structures in HSE06, on the same lattice but without dispersion forces. The perfect cell's atoms moved by up to 0.02 Å, which gained 0.12 eV, and the defect's structures were given the same moves beforehand. The valence-band top and the gap of 1.30 eV are HSE06's by our DFT code for the crystal's own cell, whose atoms were relaxed likewise, but on a k-mesh and with its symmetry kept. That narrowed the gap by 0.13 eV.", "At each structure's end our DFT code searched for a lower electronic state, with the net spin free. The atoms were held in that search, so it can miss a state that is lower only once they have moved. For the states that count it found none more than 0.03 eV lower.", "With r²SCAN+rVV10, VASP also relaxed the states that are stable or nearly so in a larger supercell, of 96 atoms whose images lie 12.7 Å apart, and corrected them likewise. That changed their energies by −0.08 eV at +1, −0.08 eV at 0 and −0.01 eV at −1. In that cell they and the perfect crystal were last relaxed with four k-points in place of one, which by itself changed their energies by up to 0.01 eV. HSE06 wasn't run in that cell, and its energies at those charges are given the same changes. Any other charge takes the change of the nearest one that was repeated.", "As the Fermi level rises through the gap, the defect's charge goes from +1 to −1. (+1/−1) lies 0.36 eV above the valence-band top and 0.94 eV below the conduction-band bottom. It takes more than one electron at once (negative U), and there the charge 0 lies 0.27 eV higher by a hydrogen-like estimate.", "Counting from the valence-band top, the study from r²SCAN+rVV10's energies, in HSE06's gap of 1.43 eV on r²SCAN's structure, has (+1/−1) at 0.28 eV.", "At a charge of −1, it has 6 S at 2.37 to 2.54 Å. At a charge of +1, it has 1 S at 1.55 Å.", "The defect's own relaxation in HSE06 gained 0.07 eV at +1, 0.00 eV at 0 and 0.00 eV at −1."], "on DD-RSH-CAM": ["Our DFT code then relaxed the perfect cell and three of the defect's structures in DD-RSH-CAM, on the same lattice but without dispersion forces. The perfect cell's atoms moved by up to 0.02 Å, which gained 0.13 eV, and the defect's structures were given the same moves beforehand. The valence-band top and the gap of 1.32 eV are DD-RSH-CAM's by our DFT code for the crystal's own cell, whose atoms were relaxed likewise, but on a k-mesh and with its symmetry kept. That narrowed the gap by 0.13 eV. DD-RSH-CAM's share of exact exchange falls from 100% at short range to 8% at long range, which is the inverse of the crystal's electronic permittivity, and is half way between at 0.3 Å. Where a band edge is made of d levels whose shell isn't full, DD-RSH-CAM's gap can be far too wide: by 1 to 3 eV in the monoxides from MnO to NiO (Liu et al., 2020, J. Phys.: Condens. Matter 32, 015502). In our tests it is 0.7 eV too wide in TiO₂, whose shell is empty, and in LiCoO₂, whose cobalt has no moment, it is 6.5 eV where HSE06 gives 4.2.", "At each structure's end our DFT code searched for a lower electronic state, with the net spin free. The atoms were held in that search, so it can miss a state that is lower only once they have moved. For the states that count it found none more than 0.03 eV lower.", "With r²SCAN+rVV10, VASP also relaxed the states that are stable or nearly so in a larger supercell, of 96 atoms whose images lie 12.7 Å apart, and corrected them likewise. That changed their energies by −0.08 eV at +1, −0.08 eV at 0 and −0.01 eV at −1. In that cell they and the perfect crystal were last relaxed with four k-points in place of one, which by itself changed their energies by up to 0.01 eV. DD-RSH-CAM wasn't run in that cell, and its energies at those charges are given the same changes. Any other charge takes the change of the nearest one that was repeated.", "As the Fermi level rises through the gap, the defect's charge goes from +1 to −1. (+1/−1) lies 0.43 eV above the valence-band top and 0.89 eV below the conduction-band bottom. It takes more than one electron at once (negative U), and there the charge 0 lies 0.35 eV higher by a hydrogen-like estimate.", "Counting from the valence-band top, the study from r²SCAN+rVV10's energies, in HSE06's gap of 1.4 eV, has (+1/−1) at 0.28 eV. That puts (+1/−1) 1.14 eV below HSE06's conduction-band bottom.", "At a charge of −1, it has 6 S at 2.37 to 2.54 Å. At a charge of +1, it has 1 S at 1.53 Å.", "The defect's own relaxation in DD-RSH-CAM gained 0.11 eV at +1, 0.01 eV at 0 and 0.00 eV at −1."]}, "run_times": ["HSE06 single point, with a search for lower states, in our DFT code (48 atoms): 464 s on 8 vCPUs (Intel Xeon).", "HSE06 relaxation, with a search for lower states, in our DFT code, 4 runs (48 to 49 atoms): 212 to 761 s each on 8 vCPUs (AMD EPYC, Intel Xeon).", "HSE06 band edges of the host in our DFT code, 2 runs (3 atoms): 19 to 20 s each on 16 vCPUs (AMD EPYC, Intel Xeon).", "HSE06 relaxation of the host's own cell in our DFT code (3 atoms): 12 s on 8 vCPUs (AMD EPYC).", "DD-RSH-CAM single point, with a search for lower states, in our DFT code (48 atoms): 1,119 s on 8 vCPUs (Intel Xeon).", "DD-RSH-CAM relaxation, with a search for lower states, in our DFT code, 4 runs (48 to 49 atoms): 225 to 1,293 s each on 8 vCPUs (AMD EPYC, Intel Xeon).", "DD-RSH-CAM band edges of the host in our DFT code, 2 runs (3 atoms): 22 to 26 s each on 16 vCPUs (Intel Xeon).", "DD-RSH-CAM relaxation of the host's own cell in our DFT code (3 atoms): 15 s on 8 vCPUs (Intel Xeon).", "HSE06 single point of a reference in our DFT code (2 atoms): 5 s on 8 vCPUs (AMD EPYC).", "r²SCAN+rVV10 single point, with a search for lower states, in our DFT code, 3 runs (48 to 49 atoms): 122 to 206 s each on 8 vCPUs (Intel Xeon).", "r²SCAN+rVV10 single point of a reference in our DFT code (2 atoms): 4 s on 8 vCPUs (AMD EPYC)."]}